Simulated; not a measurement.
{"material": "amorphous Hf₄₈Nb₃₁Zr₂₁ oxide", "family": "optical oxide films and glasses", "design": {"base": "Hf", "second": "Zr", "second_percent": 21, "third": "Nb", "third_percent": 31, "fourth": null, "fourth_percent": 0}, "nominal_atomic_percent": {"Hf": 15.21, "Nb": 9.83, "O": 68.3, "Zr": 6.66}, "method": "One cell of this glass, which learned potentials quenched from the melt and DFT then relaxed. One cell's values scatter about the glass's. Springs kept the hot anions from pairing. So fast a quench leaves more disorder than a real glass has, and the composition may really crystallise or unmix. VASP then calculated the cells in r²SCAN+rVV10 at one k-point, without spin. A cell counts as relaxed if no force is over 0.15 eV/Å. A learned potential proposes how the ions follow a strain or a field, and directions in which it slides are pinned. That can leave one cell's modulus a fifth too high. The moduli are Voigt's averages, an upper bound. Neighbours are counted within 1.32 times the cation's usual distance to its three nearest anions, and their means are over the cations. The mean bond length averages each kind of bond's median. The formation energy is from the elements' crystals and molecules, whose runs had their own cutoff and k-meshes, with no correction. The electrons' responses are plain r²SCAN's. The spectrum is of independent electrons on a finer mesh, with the empty bands raised by HSE06's shift. Tauc's line is fitted where α is 30,000 to 200,000 per cm, and no gap is given where it ends well below the cells' lowest transitions. The index is at 633 nm, from ε∞ in a finite field, with that spectrum's dispersion.", "check_against_measurements": {"summary": "Against measurements on dense films and bulk glasses of oxides and oxynitrides, this method's mean error, and its root-mean-square error in a change, were: density 1% low and 5% (45 cases); Young's modulus 18% low and 21% (29 cases); index 1% high and 3% (34 cases); dielectric constant κ 3% low and 37% (76 cases); Tauc gap 13% low and 23% (31 cases, and 1 with no value). Over amorphous materials of all sorts, they were 1% high and 2% for 50 bond lengths, and 1% high and 13% for 53 coordination numbers. No formation energy or thermal conductivity was compared.", "properties": {"density": {"bar": "met", "least_change_taken_as_resolved": "12%"}, "Young's modulus": {"bar": "missed, with an error in a change of 21% (23% among films), against a bar of 11% and 64% for predicting no change", "least_change_taken_as_resolved": "26%"}, "refractive index": {"bar": "missed, with an error in a change of 4.1% among films, against a bar of 3.5% and 19% for predicting no change", "least_change_taken_as_resolved": "7%"}, "dielectric constant κ": {"bar": "missed, with an error in a change of 37% (45% among films), against a bar of 15% and 90% for predicting no change", "least_change_taken_as_resolved": "57%"}, "Tauc gap": {"bar": "missed, with an error in a change of 23%, against a bar of 9% and 39% for predicting no change", "least_change_taken_as_resolved": "26%"}, "mean bond length": {"bar": "missed, with an error in a change of 2.7% among films, against a bar of 2% and 22% for predicting no change", "least_change_taken_as_resolved": "4%"}, "mean coordination number": {"bar": "missed, with an error in a change of 13% (15% among films), against a bar of 10% and 69% for predicting no change", "least_change_taken_as_resolved": "17%"}}}, "atoms_in_the_cell": {"Hf": 15, "Nb": 10, "O": 67, "Zr": 6}, "density_g_per_cm3": 6.805, "youngs_modulus_gpa": 126.998, "mean_coordination": 6.29, "mean_bond_length_angstrom": 2.068, "formation_energy_ev_per_atom": -3.38, "bulk_modulus_gpa": 105.181, "shear_modulus_gpa": 48.892, "failures": [], "structure_from_the_learned_potential": {"cubic_cell_side_angstrom": 10.875, "positions_angstrom": {"Hf": [[4.059, 0.106, 2.607], [7.681, 9.657, 5.688], [9.57, 7.814, 1.52], [4.544, 5.307, 2.271], [1.307, 5.325, 1.299], [7.829, 2.849, 10.194], [7.521, 1.805, 3.181], [1.894, 8.759, 1.432], [4.233, 8.359, 4.528], [1.114, 3.241, 9.571], [5.677, 5.017, 9.125], [7.542, 0.007, 8.753], [5.745, 4.418, 5.554], [10.314, 0.087, 1.024], [2.518, 10.737, 9.876]], "Nb": [[8.744, 4.655, 2.394], [6.128, 8.17, 8.621], [10.087, 9.087, 9.335], [0.422, 3.997, 5.924], [1.84, 2.436, 2.771], [9.635, 5.497, 9.879], [3.414, 7.16, 9.889], [7.908, 2.194, 6.382], [6.978, 7.107, 3.377], [4.438, 1.966, 7.968]], "O": [[6.707, 6.486, 7.798], [9.862, 3.515, 10.075], [4.297, 6.538, 5.647], [0.769, 5.216, 10.178], [8.741, 8.012, 5.74], [2.933, 8.928, 3.064], [7.7, 8.532, 2.293], [0.946, 0.616, 6.159], [7.645, 4.082, 6.648], [8.89, 5.98, 0.717], [0.606, 7.105, 1.892], [3.252, 0.189, 7.943], [9.555, 0.146, 9.541], [7.875, 0.557, 4.714], [10.283, 7.424, 10.329], [3.104, 3.09, 9.098], [8.591, 0.521, 2.016], [4.908, 4.213, 3.812], [3.797, 5.75, 8.562], [6.472, 2.554, 5.057], [10.578, 4.411, 2.098], [2.614, 4.593, 2.596], [8.904, 6.513, 3.155], [8.51, 3.526, 3.806], [5.98, 0.974, 2.291], [5.085, 3.886, 7.399], [4.729, 4.662, 0.343], [6.152, 1.206, 7.61], [1.65, 5.327, 6.392], [3.719, 1.957, 6.285], [8.364, 2.079, 8.363], [5.165, 9.6, 1.676], [6.974, 5.967, 4.99], [0.986, 1.229, 9.5], [7.898, 3.195, 1.354], [2.889, 6.706, 0.854], [9.952, 5.157, 5.531], [1.962, 3.238, 0.59], [7.688, 4.833, 9.65], [4.386, 10.431, 4.598], [4.337, 8.209, 8.175], [8.952, 9.4, 0.369], [3.725, 2.157, 2.056], [2.525, 10.809, 1.176], [1.112, 3.26, 4.361], [1.938, 7.415, 8.798], [5.485, 6.94, 10.084], [0.728, 9.724, 10.655], [0.253, 9.73, 7.962], [2.386, 0.991, 3.807], [4.203, 0.987, 10.082], [8.716, 0.099, 6.985], [6.3, 8.583, 4.59], [5.787, 3.024, 9.687], [8.378, 8.762, 8.619], [6.443, 9.556, 7.236], [10.861, 9.466, 2.19], [6.374, 9.544, 9.956], [4.985, 7.112, 3.008], [0.552, 3.061, 7.635], [0.367, 1.623, 1.987], [3.22, 8.949, 10.541], [9.637, 6.055, 8.132], [2.768, 8.736, 5.95], [9.709, 2.373, 6.028], [7.232, 0.938, 10.558], [6.729, 5.525, 2.284]], "Zr": [[2.797, 0.087, 5.911], [4.012, 2.762, 0.137], [8.46, 6.174, 6.469], [10.583, 0.931, 7.63], [2.841, 6.884, 6.967], [6.907, 10.225, 1.082]]}}, "structure_relaxed_by_dft": {"cubic_cell_side_angstrom": 10.844, "positions_angstrom": {"Hf": [[4.057, 0.106, 2.6], [7.675, 9.635, 5.662], [9.565, 7.805, 1.556], [4.54, 5.299, 2.252], [1.313, 5.318, 1.313], [7.821, 2.836, 10.153], [7.496, 1.815, 3.149], [1.883, 8.74, 1.43], [4.214, 8.336, 4.519], [1.112, 3.239, 9.571], [5.661, 4.995, 9.099], [7.512, 0.008, 8.714], [5.691, 4.447, 5.544], [10.28, 0.107, 0.962], [2.491, 10.687, 9.823]], "Nb": [[8.701, 4.653, 2.382], [6.122, 8.142, 8.591], [10.056, 9.022, 9.31], [0.415, 3.953, 5.908], [1.831, 2.427, 2.741], [9.607, 5.497, 9.88], [3.414, 7.144, 9.865], [7.86, 2.188, 6.343], [6.957, 7.104, 3.38], [4.416, 1.955, 7.945]], "O": [[6.67, 6.45, 7.758], [9.843, 3.502, 10.076], [4.3, 6.468, 5.64], [0.774, 5.206, 10.164], [8.718, 7.98, 5.682], [2.925, 8.922, 3.058], [7.706, 8.544, 2.336], [0.902, 0.619, 6.133], [7.597, 4.08, 6.64], [8.814, 5.998, 0.71], [0.618, 7.088, 1.934], [3.201, 0.188, 7.902], [9.527, 0.124, 9.52], [7.85, 0.571, 4.699], [10.29, 7.392, 10.347], [3.092, 3.082, 9.08], [8.577, 0.525, 2.001], [4.92, 4.194, 3.778], [3.791, 5.736, 8.536], [6.438, 2.561, 5.039], [10.533, 4.405, 2.066], [2.614, 4.589, 2.611], [8.889, 6.499, 3.157], [8.478, 3.53, 3.798], [5.96, 0.972, 2.263], [5.051, 3.862, 7.386], [4.705, 4.653, 0.315], [6.155, 1.224, 7.572], [1.643, 5.284, 6.376], [3.693, 1.948, 6.252], [8.383, 2.058, 8.34], [5.161, 9.549, 1.684], [6.968, 5.947, 4.967], [0.958, 1.231, 9.541], [7.851, 3.182, 1.35], [2.889, 6.688, 0.86], [9.915, 5.123, 5.525], [1.966, 3.236, 0.616], [7.676, 4.818, 9.611], [4.389, 10.395, 4.588], [4.329, 8.189, 8.137], [8.924, 9.35, 0.354], [3.729, 2.158, 2.057], [2.533, 10.785, 1.147], [1.095, 3.244, 4.332], [1.922, 7.382, 8.785], [5.483, 6.924, 10.059], [0.738, 9.671, 10.612], [0.269, 9.701, 7.962], [2.373, 0.968, 3.784], [4.196, 0.979, 10.004], [8.694, 0.082, 6.965], [6.272, 8.549, 4.602], [5.781, 3.003, 9.657], [8.347, 8.696, 8.577], [6.429, 9.541, 7.212], [10.833, 9.462, 2.157], [6.371, 9.508, 9.932], [4.961, 7.091, 3.02], [0.544, 3.043, 7.64], [0.357, 1.624, 1.95], [3.232, 8.923, 10.506], [9.616, 6.085, 8.136], [2.752, 8.692, 5.93], [9.67, 2.384, 6.007], [7.221, 0.934, 10.522], [6.713, 5.533, 2.25]], "Zr": [[2.758, 0.097, 5.858], [4.021, 2.734, 0.135], [8.442, 6.152, 6.465], [10.538, 0.943, 7.632], [2.822, 6.851, 6.945], [6.903, 10.192, 1.075]]}}, "run_times": ["melt and quench on the learned potential PET-MAD-S 1.6 (with VASP's single points, to correct its pressure), 6 runs (98 to 104 atoms): 4,471 to 5,187 s each on 4 vCPUs (Intel Xeon).", "r²SCAN+rVV10 relaxation in VASP, 6 runs (98 to 104 atoms): 313 to 1,736 s each on 16 vCPUs (AMD EPYC, Intel Xeon).", "r²SCAN response to a field in VASP, 4 runs (98 to 104 atoms): 1,370 to 3,423 s each on 16 vCPUs (AMD EPYC, Intel Xeon).", "r²SCAN+rVV10 force constants in VASP, 4 runs (98 to 104 atoms): 795 to 1,154 s each on 16 vCPUs (AMD EPYC).", "r²SCAN+rVV10 elastic constants in VASP, 6 runs (98 to 104 atoms): 906 to 1,462 s each on 16 vCPUs (AMD EPYC, Intel Xeon).", "HSE06 levels in VASP, 4 runs (98 to 104 atoms): 225 to 342 s each on 16 vCPUs (AMD EPYC, Intel Xeon).", "r²SCAN optical spectrum in VASP, 4 runs (98 to 104 atoms): 701 to 818 s each on 16 vCPUs (AMD EPYC, Intel Xeon)."]}